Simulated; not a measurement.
{"formula": "Bi3InTa4O16", "space_group": "P1", "property": "band gap", "method": {"name": "HSE06, without phonons or spin–orbit coupling, but for the values that name the coupling", "program": "dft"}, "notes": ["The change that spin–orbit coupling makes to the gap is from HSE06 made self-consistent with it.", "Coordinates of k are in the reciprocal axes of the conventional cell."], "structure": {"cell": {"a": 5.472, "b": 7.705, "c": 7.649, "alpha": 101.53, "beta": 92.48, "gamma": 90.76}, "sites": [["Bi", "1a", 0, 0, 0], ["Bi", "1a", 0.0399, 0.4874, 0.9434], ["Bi", "1a", 0.5339, 0.7375, 0.7045], ["In", "1a", 0.5663, 0.2466, 0.6493], ["Ta", "1a", 0.0381, 0.938, 0.5003], ["Ta", "1a", 0.0585, 0.4324, 0.4807], ["Ta", "1a", 0.503, 0.8035, 0.1697], ["Ta", "1a", 0.5316, 0.303, 0.1474], ["O", "1a", 0.1329, 0.675, 0.5012], ["O", "1a", 0.192, 0.8975, 0.2681], ["O", "1a", 0.2404, 0.2465, 0.995], ["O", "1a", 0.2803, 0.8009, 0.9305], ["O", "1a", 0.2771, 0.4327, 0.7117], ["O", "1a", 0.347, 0.0137, 0.6253], ["O", "1a", 0.3628, 0.3231, 0.3829], ["O", "1a", 0.4224, 0.558, 0.1527], ["O", "1a", 0.5867, 0.0624, 0.1553], ["O", "1a", 0.7207, 0.8275, 0.3706], ["O", "1a", 0.7168, 0.2862, 0.9218], ["O", "1a", 0.7372, 0.7479, 0.9792], ["O", "1a", 0.8029, 0.4847, 0.6606], ["O", "1a", 0.8545, 0.4011, 0.2671], ["O", "1a", 0.8653, 0.928, 0.7198], ["O", "1a", 0.9151, 0.1717, 0.5035]], "relaxed_in": "r²SCAN", "starting_structure": "a calculated one from the Materials Project"}, "values": {"band_gap_eV": 4.18, "gap_type": "indirect", "valence_top_at": "zone-boundary point k = (0, 0, 0.5)", "conduction_bottom_at": "zone-boundary point k = (0, 0.5, −0.5)", "least_direct_gap_eV": 4.31, "least_direct_gap_at": "zone-boundary point k = (0, 0, 0.5)", "band_gap_with_spin_orbit_eV": 3.85, "least_direct_gap_with_spin_orbit_eV": 3.93}, "ground_state": {"method": "r²SCAN", "program": "dft", "energy_above_hull_meV_per_atom": 29, "band_gap_eV": 3.37, "band_gap_with_spin_orbit_eV": 3.11, "magnetic_order": "none"}, "notes_on_the_results": {"on_the_method": {"known_error": "In our tests on 35 oxides of early transition metals to which it gave over 4 eV, HSE06's gap was always wider than the measured one, mostly an edge of absorption, by 1.0 eV on average."}}, "run_times": {"this_property": ["HSE06 single point with band energies, 2 runs (24 atoms): 33 s (12 k-points, bands at 3 k-points) and 60 s (18 k-points, bands at 8 k-points) on 16 vCPUs (AMD EPYC).", "HSE06+SOC single point with band energies (24 atoms, 12 k-points, bands at 3 k-points): 3.2 min on 32 vCPUs (AMD EPYC).", "Together these used 2.1 vCPU-hours."]}}